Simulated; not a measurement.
{"formula": "Bi2TeSeI2", "space_group": "Pm", "property": "one free layer's structure and bands, and the energy to peel it off the crystal", "method": {"name": "r²SCAN+rVV10, with HSE06 for the gap that is marked so", "program": "dft", "known_error": "In our tests its exfoliation energies lay within the wide scatter of measurements for three crystals and 35% under the one measurement for a fourth, the gaps of 11 monolayers were on average a fifth narrower than tunnelling spectra give on a substrate (which itself narrows them), and the ionisation energies of three dichalcogenides were within 0.15 eV of the usual values on a substrate, so that with the narrow gaps their affinities came out 0.4 to 0.6 eV too large, while wide-gap BN's ionisation energy was 1.5 eV too small. Those tests were all without HSE06."}, "notes": ["A layer's two faces differ, and the crystal's layers all point one way, so the free layer's energy includes that of the field across it, which the crystal lacks.", "Here k is in the reciprocal vectors of the layer's cell.", "The layer is polar, so its ionisation energies and affinities are for its lower face and then its upper one, by the heights in its structure.", "The layer's other figures leave out spin–orbit coupling.", "The shortest contact between the crystal's layers is Te–I.", "The layer was relaxed with about 14 Å of vacuum between its images, keeping its symmetry, and wasn't tested for distortions or unstable vibrations. Its cell is converged to about 0.3% by its stress, with any steps made between relaxations in fixed cells.", "The space group and the ground state are the bulk crystal's, as are the sizes of the errors in the later notes, though their warnings about the method hold for the layer too.", "The remaining notes are on the crystal's structure and ground state.", "Without spin–orbit coupling, the gap in r²SCAN+rVV10 of a compound of Pb, Bi or Po can be far wider than the real one, as it is in PbTe and Bi₂Te₃.", "With spin–orbit coupling a gap in r²SCAN+rVV10 is usually too narrow, so it needn't be nearer the real one than the gap without."], "caution": "Some of these results are doubtful; see the notes after them.", "values": {"exfoliation_energy_meV_per_Å2": 13.7, "exfoliation_energy_meV_per_atom": 74, "layer_band_gap_eV": 1.76, "layer_gap_is_direct": false, "layer_least_direct_gap_eV": 2.15, "layer_valence_top_at": "a point near k = (0.16, 0.49)", "layer_conduction_bottom_at": "Γ", "layer_band_gap_hse06_eV": 2.03, "layer_band_gap_with_spin_orbit_eV": 0.85, "layer_ionisation_energy_eV": [6.21, 5.94], "layer_electron_affinity_eV": [4.46, 4.19], "layer_step_in_vacuum_level_eV": 0.27, "layer_magnetic_order": "none", "layer_thickness_between_outermost_nuclei_Å": 3.95, "layer_strain_when_freed_percent": {"least": -1.0, "greatest": -0.1}, "layer_spacing_in_the_crystal_Å": 6.88, "shortest_contact_between_layers_Å": 3.95}, "structure": {"free_layer": {"layer_group_in_its_standard_setting": "pm11", "cell": {"a": 4.28, "b": 7.519, "gamma": 90.0}, "columns": ["element", "x", "y", "height_Å"], "atoms": [["Bi", 0.0, 0.0807, -0.042], ["Bi", 0.5, 0.6248, 0.061], ["Te", 0.0, 0.7719, 1.881], ["Se", 0.5, 0.9316, -1.555], ["I", 0.0, 0.4359, -1.977], ["I", 0.5, 0.2687, 1.977]], "relaxed_in": "r²SCAN+rVV10"}, "bulk_crystal": {"cell": {"a": 6.876, "b": 4.287, "c": 7.598, "beta": 90.78}, "sites": [["Bi", "1a", 0, 0, 0], ["Bi", "1b", 0.0327, 0.5, 0.4473], ["Te", "1a", 0.2937, 0, 0.2986], ["Se", "1b", 0.7816, 0.5, 0.1493], ["I", "1a", 0.7398, 0, 0.6328], ["I", "1b", 0.2891, 0.5, 0.8162]], "relaxed_in": "r²SCAN+rVV10", "starting_structure": "a calculated one from the Open Quantum Materials Database"}}, "ground_state": {"method": "r²SCAN+rVV10", "program": "dft", "energy_above_hull_meV_per_atom": 12, "magnetic_order": "none"}, "notes_on_the_results": {"notes": ["Where the edges lie is less sure than the gap, since other valleys may come close.", "In HSE06, by the DFT code, at the same positions and without spin–orbit coupling or a dipole correction, the layer's gap is 2.03 eV, indirect by 0.43 eV. The crystal's gap in HSE06 is 1.80 eV.", "In the DFT code's r²SCAN+rVV10, with no dipole correction, the layer's gap is 0.85 eV with spin–orbit coupling and 1.76 eV without."]}, "run_times": {"this_property": ["r²SCAN+rVV10 single point, 11 runs (6 atoms): from 10 s to 20 s (both of those: 72 k-points) on 4 vCPUs (Intel Xeon), summing to 2.7 min.", "r²SCAN+rVV10 relaxation in a fixed cell, 4 runs (6 atoms, 18 k-points, cell with vacuum): from 17 s to 32 s (both of those: 4 steps) on 4 vCPUs (Intel Xeon), summing to 95 s.", "r²SCAN+rVV10 single point with band energies, 4 runs (6 atoms, cell with vacuum): from 13 s (18 k-points, bands at 45 k-points) to 22 s (16 k-points, bands at 58 k-points) on 16 vCPUs (Intel Xeon), summing to 78 s.", "r²SCAN+rVV10 single point with band energies, 2 runs (6 atoms, bands at 34 k-points, cell with vacuum): 43 s (16 k-points) and 50 s (18 k-points) on 4 vCPUs (Intel Xeon).", "HSE06 single point with band energies (6 atoms, 18 k-points, bands at 4 k-points): 38 s on 32 vCPUs (Intel Xeon).", "HSE06 single point with band energies (6 atoms, 48 k-points, bands at 5 k-points): 33 s on 16 vCPUs (Intel Xeon).", "r²SCAN+rVV10+SOC single point with band energies, 2 runs (6 atoms, 15 k-points, cell with vacuum): 20 s (with a search for the band edges over many further k-points) and 28 s (bands at 14 k-points) on 16 vCPUs (Intel Xeon).", "Together these used 86 vCPU-minutes."]}}